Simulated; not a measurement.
{"formula": "Rb2TaTe3O12", "space_group": "R-3m", "property": "relaxed structure and formation energy", "method": {"name": "r²SCAN", "program": "our DFT code", "known_error": "On oxides and halides in our tests, it missed measured formation enthalpies by 0.07 eV per atom and volumes by 1% on average. Its competing phases and elements may have used any of our builds. Put on one zero, their energies agreed within 0.13 meV per atom in nine of ten, but about one magnetic run in fifty ended in another state."}, "notes": ["A learned potential took the relaxation's first steps, and DFT finished it. No distortion of lower symmetry was looked for, except any that an order of spins or orbitals brings, so the crystal may be unstable against one.", "The values with spin–orbit coupling rest on a further run, with no atom moved. All the others leave it out. In our tests on six compounds, our DFT code and VASP differed by 0.01 eV per atom on average in the coupling's effect on the formation energy.", "The hull is built from a list of measured and predicted phases of these elements, in the same method. Most of those were relaxed by a learned potential and then loosely by DFT, which in a few left the potential's cell as it was.", "In our tests the cohesive energies of 22 transition metals missed by 0.4 eV per atom on average, and a compound carries its elements' errors in proportion.", "The states at the Fermi level are averaged over about 0.1 eV.", "A label such as O1 counts that element's sites, in the structure's order.", "The formation energy is relative to bcc Rb, bcc Ta, trigonal Te and O₂ molecules.", "Our list of phases has no other structure of this formula, so none was compared."], "caution": "Some of these results are doubtful; see the notes after them.", "values": {"formation_energy_eV_per_atom": -1.691, "energy_above_hull_meV_per_atom": 19, "cohesive_energy_eV_per_atom": 4.49, "band_gap_eV": 0.0, "states_at_fermi_level_per_eV_per_atom": 0.15, "unenhanced_sommerfeld_coefficient_mJ_per_K2_per_mol_of_atoms": 0.35, "density_g_per_cm3": 5.6, "volume_Å3_per_atom": 15.27, "magnetic_order": "none", "formation_energy_with_spin_orbit_eV_per_atom": -1.678, "band_gap_with_spin_orbit_eV": 0.0, "states_at_fermi_level_with_spin_orbit_per_eV_per_atom": 0.15, "dimensions_of_bonding": 3, "is_polar": false, "nearest_neighbours_Å": {"Te–O": 1.93, "Ta–O": 1.98, "Rb–O": 3.15}, "neighbours": {"Rb": "18 O (6 at 3.15 to 3.17 and 12 at 3.67 to 3.72 Å)", "Ta": "6 O at 1.98 Å [TaO₆ octahedron]", "Te": "6 O (2 at 1.93 and 4 at 1.96 Å) [TeO₆ octahedron, angles 87 to 93°]", "O1": "1 Te at 1.93 Å, 1 Ta at 1.98 Å (Te–O–Ta 138°) and 3 Rb (1 at 3.15 and 2 at 3.70 Å)", "O2": "2 Te at 1.96 Å (137° apart) and 3 Rb (1 at 3.17, 1 at 3.67 and 1 at 3.72 Å)"}, "lowest_mixture_of_other_formulas": [{"formula": "RbTe2O6", "space_group": "C2/m", "share_of_atoms": 0.5, "formation_energy_eV_per_atom": -1.272, "structure_is_by_analogy": true}, {"formula": "RbTaTeO6", "space_group": "Imma", "share_of_atoms": 0.5, "formation_energy_eV_per_atom": -2.148, "structure_is_by_analogy": true}], "energy_above_that_mixture_meV_per_atom": 19}, "structure": {"cell": {"a": 7.294, "c": 17.896}, "sites": [["Rb", "6c", 0, 0, 0.3729], ["Ta", "3a", 0, 0, 0], ["Te", "9d", 0.5, 0, 0.5], ["O", "18h", 0.1294, 0.8706, 0.9379], ["O", "18h", 0.1301, 0.8699, 0.1898]], "relaxed_in": "r²SCAN", "before_relaxation": {"source": "a calculated one from the Alexandria database", "space_group": "R-3m", "cell": {"a": 7.381, "c": 18.111}, "sites": [["Rb", "6c", 0, 0, 0.3731], ["Ta", "3a", 0, 0, 0], ["Te", "9d", 0.5, 0, 0.5], ["O", "18h", 0.1289, 0.8711, 0.9381], ["O", "18h", 0.1311, 0.8689, 0.1908]]}}, "notes_on_the_results": {"notes": ["Through its 6 O, Ta shares corners with 6 Te. Through its 6 O, Te shares corners with 2 Ta and 4 Te (Te–O–Te 137°). That count leaves out Rb.", "The relaxed crystal is itself among the listed phases, one from Alexandria.", "No lower state came from starting with parallel spins.", "Its Fermi level lies about 1.2 eV above a gap of about 1.8 eV, with 1 electron between them for every 18 atoms.", "By the formula's charges, its Te has a partly filled s shell, so in the real crystal those ions may split into two valences and open a gap. In our tests BaBiO₃, SrBiO₃ and BiO₂ were metals with one Bi site, but had gaps in lower forms with two."]}, "run_times": {"relaxation_and_ground_state": ["The learned potential PET-MAD, first guess at the structure, which DFT may not use (18 atoms): 12 s on 4 vCPUs (AMD EPYC).", "Our DFT code, r²SCAN single point, 2 runs (18 atoms): 8 s (5×5×5 k-mesh, light settings) and 21 s (50 k-points, spin-polarised) on 4 vCPUs.", "Our DFT code, r²SCAN single point, 3 runs (18 atoms): from 4 s (5×5×5 k-mesh, spin-polarised, light settings) to 16 s (7×7×7 k-mesh) on 16 vCPUs, summing to 32 s.", "Our DFT code, r²SCAN relaxation (18 atoms, 5×5×5 k-mesh, 5 steps): 10 s on 16 vCPUs (AMD EPYC).", "Our DFT code, r²SCAN single point with band energies (18 atoms, 6×6×6 k-mesh, bands at 101 k-points): 16 s on 16 vCPUs (Intel Xeon).", "Our DFT code, r²SCAN single point with density of states (18 atoms, 4×4×4 k-mesh, 8×8×8 k-mesh for the density of states): 10 s on 16 vCPUs (Intel Xeon).", "Our DFT code, r²SCAN+SOC single point with density of states (18 atoms, 4×4×4 k-mesh, 8×8×8 k-mesh for the density of states): 34 s on 16 vCPUs (Intel Xeon).", "Together these used 30 vCPU-minutes."]}}